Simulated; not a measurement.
{"formula": "C13H11Cl3O2S4Zn", "space_group": "P-1", "property": "orbital make-up of the electronic states", "method": {"name": "r²SCAN+rVV10, with Löwdin's projections of the states", "program": "our DFT code", "known_error": "In our tests on 61 crystals, our DFT code and VASP agreed within 0.05 eV on a centre and 1 point on a share nine times in ten, but another choice of orbitals often changes a share by 10 to 60% of itself, and typically moves a centre by 0.1 eV, or by 0.3 for an early metal's d and 0.7 for a metal's p."}, "notes": ["Our DFT code projects the states on free atoms' orbitals, made orthogonal by Löwdin's method, and our own script averages over energy, so counts and shares are approximate.", "A shell's centre is the mean energy of the middle 80% of its filled states, over all its element's atoms, and its marks are the means around their 10% and 90% points. Its count includes its share of the bonds, so a formally empty shell has one too.", "In our tests against measurement (in arXiv:1505.05245 and arXiv:2007.11150), r²SCAN put the d states of Zn and Cd 1.6 to 3.2 eV too high.", "Energies are from the valence-band top, and states are counted down to −12 eV, or −17 for Zn 3d. A shell may have gaps between its marks, so its centre is a mean and needn't be a level. Weight in a distant band can pull a mark far out, and the centre too.", "The shares of the highest filled and the lowest empty state are means over any states that are degenerate with them. Those within 0.3 eV can differ, since a flatter band nearby can outweigh that state.", "The rest of the states lies in shells that aren't named, such as most elements' outer s, or in no orbital, as between the atoms. Most metals' empty p shells aren't projected on, so their neighbours' counts and shares take in part of that weight."], "caution": "Some of these results are doubtful; see the notes after them.", "structure": {"cell": {"a": 8.088, "b": 8.872, "c": 13.657, "alpha": 72.42, "beta": 78.13, "gamma": 75.05}, "sites": [["Zn", "2i", 0.2166, 0.046, 0.2198], ["H", "2i", 0.0185, 0.7263, 0.2274], ["H", "2i", 0.0633, 0.6225, 0.0739], ["H", "2i", 0.0655, 0.3707, 0.5834], ["H", "2i", 0.1884, 0.3634, 0.4604], ["H", "2i", 0.2088, 0.1908, 0.5685], ["H", "2i", 0.2486, 0.7568, 0.7041], ["H", "2i", 0.3499, 0.7065, 0.9993], ["H", "2i", 0.4063, 0.9155, 0.5536], ["H", "2i", 0.3968, 0.7191, 0.1863], ["H", "2i", 0.4378, 0.7715, 0.8678], ["H", "2i", 0.4788, 0.1912, 0.0331], ["C", "2i", 0.0241, 0.7596, 0.4962], ["C", "2i", 0.0272, 0.2638, 0.9246], ["C", "2i", 0.052, 0.2105, 0.8375], ["C", "2i", 0.1121, 0.1829, 0.0119], ["C", "2i", 0.1242, 0.8543, 0.4172], ["C", "2i", 0.1178, 0.2952, 0.5293], ["C", "2i", 0.2155, 0.7819, 0.627], ["C", "2i", 0.2325, 0.0299, 0.0182], ["C", "2i", 0.2615, 0.9098, 0.4401], ["C", "2i", 0.2775, 0.9609, 0.934], ["C", "2i", 0.301, 0.8714, 0.5413], ["C", "2i", 0.4038, 0.8038, 0.9414], ["C", "2i", 0.4531, 0.5948, 0.2245], ["O", "2i", 0.0907, 0.8895, 0.3232], ["O", "2i", 0.3035, 0.952, 0.1015], ["S", "2i", 0.0511, 0.702, 0.6229], ["S", "2i", 0.0695, 0.2695, 0.1143], ["S", "2i", 0.192, 0.0408, 0.8218], ["S", "2i", 0.3801, 0.0268, 0.3411], ["Cl", "2i", 0.3095, 0.4709, 0.2276], ["Cl", "2i", 0.346, 0.4646, 0.8488], ["Cl", "2i", 0.4803, 0.5838, 0.3521]], "relaxed_in": "r²SCAN+rVV10", "starting_structure": "a measured one from the Crystallography Open Database"}, "values": {"filled_shells": {"Zn 3d": {"electrons_per_atom": 10.0, "centre_eV": -5.57, "lower_mark_eV": -6.5, "upper_mark_eV": -4.1}, "H 1s": {"electrons_per_atom": 0.6, "centre_eV": -6.09, "lower_mark_eV": -10.0, "upper_mark_eV": -3.6}, "C 2p": {"electrons_per_atom": 2.7, "centre_eV": -5.67, "lower_mark_eV": -9.4, "upper_mark_eV": -2.0}, "O 2p": {"electrons_per_atom": 4.8, "centre_eV": -3.94, "lower_mark_eV": -7.7, "upper_mark_eV": -0.9}, "S 3p": {"electrons_per_atom": 4.0, "centre_eV": -3.37, "lower_mark_eV": -7.4, "upper_mark_eV": -0.7}, "Cl 3p": {"electrons_per_atom": 5.1, "centre_eV": -3.98, "lower_mark_eV": -7.4, "upper_mark_eV": -2.6}}, "shares_within_0.3_eV_of_the_valence_band_top_percent": {"S 3p": 45, "C 2p": 30, "O 2p": 19, "H 1s": 2, "Zn 3d": 1, "the rest": 2}, "shares_within_0.3_eV_of_the_conduction_band_bottom_percent": {"C 2p": 61, "S 3p": 31, "H 1s": 2, "the rest": 5}, "shares_of_the_highest_filled_state_percent": {"S 3p": 49, "C 2p": 29, "O 2p": 17, "Zn 3d": 1, "H 1s": 1, "Cl 3p": 1, "the rest": 2}, "shares_of_the_lowest_empty_state_percent": {"C 2p": 61, "S 3p": 30, "H 1s": 3, "the rest": 5}}, "ground_state": {"method": "r²SCAN+rVV10", "program": "our DFT code", "energy_above_hull_meV_per_atom": 246, "magnetic_order": "none"}, "notes_on_the_results": {"notes": ["What a shell has below the lowest energy that is counted, as in the 2s bands of N, O and F, is left out, so its count can be short. That limit may run through a band here, so the marks and centres of H 1s may depend on it.", "The remaining notes are on the crystal's structure and ground state.", "In our tests on crystals of molecules, so narrow a gap in r²SCAN+rVV10 was typically 25 to 40% narrower than HSE06's, which may itself be too narrow."]}, "run_times": {"this_property": ["Our DFT code, r²SCAN+rVV10 single point with density of states (68 atoms, 36 k-points, 245-point k-mesh for the density of states): 4.2 min on 16 vCPUs (AMD EPYC)."]}}